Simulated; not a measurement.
{"title": "On GaF₃(01-12) at its fivefold site, one Ga atom takes 3 hfac in exchange for the surface's halide", "sort": "ligand exchange", "process": "A model of a step in thermal atomic layer etching. Materials and reagents are varied systematically, so this pair needn't be a known or workable etch.", "surface": "GaF₃(01-12) at its fivefold site. The reacting atom is one of the top Ga atoms, chosen for its low coordination. It starts with 5 F as neighbours, of which no F is terminal.", "notation": "Each energy is that of its equation's right side less the left, so it's negative where energy is released. What isn't in square brackets is a gas. hfac is hexafluoroacetylacetonate.", "series": [{"series": "On fluorides and fluorinated surfaces, a metal atom takes 3 hfac in exchange for the surface's halide", "what_changes": "the surface", "here": "GaF₃(01-12) at its fivefold site"}, {"series": "On surfaces of GaF₃, a metal atom takes 3 hfac in exchange for the surface's halide", "what_changes": "the face or the site", "here": "GaF₃(01-12) at its fivefold site"}, {"series": "On the fivefold site of the (01-12) face of a trifluoride of corner-sharing octahedra, a metal atom takes 3 hfac in exchange for the surface's halide", "what_changes": "the compound", "here": "GaF₃"}, {"series": "On GaF₃(01-12) at its fivefold site, one Ga atom takes 3 of an anionic ligand in exchange for the surface's halide", "what_changes": "the ligand", "here": "hfac"}, {"series": "On GaF₃(01-12) at its fivefold site, one Ga atom takes one hfac after another", "what_changes": "their number", "here": 3}, {"series": "On fluorides and fluorinated surfaces, a metal atom takes as many hfac as its valence", "what_changes": "the surface", "here": "GaF₃(01-12) at its fivefold site"}], "method": {"slab": "The slab was cut from the crystal, at r²SCAN+rVV10's lattice, as a stoichiometric and nonpolar one whose ending the learned potential PET-MAD chose. Both its sides were relaxed in r²SCAN+rVV10 before its lowest atoms were held. For this record DFT relaxed all but the 56 held atoms of the slab's 192 (Ga₄₈F₁₄₄), in a periodic cell of 14.21 by 14.21 Å at 86° (2.01 nm²) that is 30 Å high.", "dft": "Plane-wave PAW DFT in our DFT code, with a cutoff of 570 eV (around which the plane waves fade out), the Γ point alone, Gaussian smearing of 0.02 eV and a dipole correction. Each gas is one molecule in a box, at the same cutoff. Structures were converged on r²SCAN+rVV10's own forces, to 0.03 eV/Å unless a doubt says otherwise, by our optimiser, in which a learned potential only chooses the next point. Each energy is then a single point with a search for lower electronic states, magnetic ones included. The values in HSE06-D3(BJ), rev-vdW-DF2, RPBE and ωB97M-V are such single points on r²SCAN+rVV10's structures, and not those methods' own minima or saddles. RPBE has no dispersion term, so can put a state that dispersion binds, as it does a large adsorbed molecule, far too high.", "search": "Each changed surface was searched with the potential PET-MAD-S 1.6, learned from r²SCAN without spin, with D3(BJ) added, in 480 to 576 relaxations from random starts, short hot dynamics, ligands placed anew and hops of anions. Only forms in which every ligand is whole and bonded to the reacting atom, and no other metal atom has moved by over 1.6 Å, were counted. Those counts include a deeper search, from new starts and with more moves of anions, for the surface with 2 hfac on its Ga atom and 2 F fewer, the surface with 3 hfac on its Ga atom and 3 F fewer and the surface without its Ga atom and 3 F. The vacancy was also searched without the limit on moves. More starts were then made from these states' forms and their relatives' (with other ligands, or more or fewer, on this slab or a like one), and most were first relaxed and ranked with a second learned potential. Such a start led DFT to the given form of [the surface without its Ga atom and 3 F, with its other metal atoms free to change sites]. This record's counts and times leave out that ranking, and the starts that weren't kept. Molecules' shapes and spins were searched with the learned potential OrbMol-v2. DFT relaxed the lowest one or few of each, and its own lowest is given. A lower form may exist.", "crystal": "The bulk crystal is GaF₃ in the space group R-3c, relaxed in r²SCAN+rVV10, with a 5×5×5 mesh of k-points."}, "known_errors": ["This sort missed our check against the temperatures at which chlorosilanes and TiCl₄ begin to etch fluoride powders, which tests only an order. Over 17 cases, the energy of an atom's whole removal from one flat face in r²SCAN+rVV10 put 28 of 38 like pairs (74%) in the measured order, where the mark was 75% and chance gives 50%. Those cases rest on seven slabs, and no other ligand or sort of surface was tested.", "A search with twice the effort and another seed led DFT to a form of one of the changed surfaces over 0.1 eV lower in 11 of 46 repeated cases (by up to 1.33 eV). Those repeats were made without any deeper search. On halides, slabs with 1.5 to 2.1 times the atoms changed 12 cases' energies by 0.076 eV on average (2.1% of their mean size), and by at most 0.22. VASP, on the same structures and where it found the same total moments, changed 26 cases' energies by 0.035 eV on average (1.3% of their mean size), and by at most 0.18. A finer k-mesh changed 24 cases' energies by 0.007 eV on average (0.2% of their mean size), and by at most 0.08.", "With two or more ligands on the atom, one search alone can miss a far lower form. ", "Molecules and crystals passed our check of the changes between like cases, against measured or tabulated enthalpies, which include the vibrations that these energies lack. r²SCAN+rVV10's mean errors, with their shares of the enthalpies' mean size, were 0.17 eV (5%) for 19 sublimations of halides, 0.10 eV (9%) for 13 gaseous dimers and adducts, 0.31 eV (33%) for 9 gas reactions that each exchange two to four F for Cl (half of it from InF₃ alone) and 0.33 eV (35%) for 4 reactions that form gaseous acetylacetonates. In the first two groups its values mostly lie above the enthalpies. On r²SCAN+rVV10's structures the four shares were 4, 8, 50 and 52% in HSE06-D3(BJ); 11, 10, 39 and 46% in rev-vdW-DF2; 43, 42, 41 and 53% in RPBE; 4, 5, 35 and 24% in ωB97M-V.", "Energies are electronic ones, extrapolated to no smearing, with no zero-point, thermal or entropy terms and no spin–orbit coupling. They hold for this slab and coverage, and the slab's size wasn't varied for this case.", "These are differences between minima. No barrier was calculated, nor any decomposition of the ligands, and each gas is the one written molecule, though some would condense or form larger ones."], "doubts": ["Some of these results are doubtful; see the notes after them."], "values": [{"quantity": "energy to take up the last ligand from its acid", "definition": "[the surface with 2 hfac on its Ga atom and 2 F fewer] + Hhfac → [the surface with 3 hfac on its Ga atom and 3 F fewer] + HF", "eV": {"r²SCAN+rVV10": 0.67, "HSE06-D3(BJ)": 0.86, "rev-vdW-DF2": 0.78, "RPBE": 1.49, "ωB97M-V": 0.69}, "agreement": "The 4 methods with dispersion agree on the sign, and span 0.19 eV, or 28% of r²SCAN+rVV10's value. RPBE, without dispersion, has the same sign as r²SCAN+rVV10."}, {"quantity": "energy for the atom to leave with its ligands", "definition": "[the surface with 3 hfac on its Ga atom and 3 F fewer] → [the surface without its Ga atom and 3 F] + Ga(hfac)₃", "eV": {"r²SCAN+rVV10": 2.9, "HSE06-D3(BJ)": 1.75, "rev-vdW-DF2": 1.49, "RPBE": -2.5, "ωB97M-V": 2.76}, "agreement": "The 4 methods with dispersion agree on the sign, and span 1.41 eV, or 49% of r²SCAN+rVV10's value. RPBE, without dispersion, has the opposite sign to r²SCAN+rVV10."}, {"quantity": "energy for the atom to leave as its plain halide", "definition": "[the starting surface] → [the surface without its Ga atom and 3 F] + GaF₃", "eV": {"r²SCAN+rVV10": 4.76, "HSE06-D3(BJ)": 4.23, "rev-vdW-DF2": 3.73, "RPBE": 2.28, "ωB97M-V": 4.55}, "agreement": "The 4 methods with dispersion agree on the sign, and span 1.03 eV, or 22% of r²SCAN+rVV10's value. RPBE, without dispersion, has the same sign as r²SCAN+rVV10."}, {"quantity": "energy of the whole removal from this site", "definition": "[the starting surface] + 3 Hhfac → [the surface without its Ga atom and 3 F] + Ga(hfac)₃ + 3 HF", "eV": {"r²SCAN+rVV10": 3.16, "HSE06-D3(BJ)": 2.81, "rev-vdW-DF2": 2.54, "RPBE": 1.91, "ωB97M-V": 2.95}, "agreement": "The 4 methods with dispersion agree on the sign, and span 0.62 eV, or 20% of r²SCAN+rVV10's value. RPBE, without dispersion, has the same sign as r²SCAN+rVV10."}, {"quantity": "energy of the vacancy's healing", "definition": "[the surface without its Ga atom and 3 F] → [the surface without its Ga atom and 3 F, with its other metal atoms free to change sites]", "eV": {"r²SCAN+rVV10": -1.06, "HSE06-D3(BJ)": -1.05, "rev-vdW-DF2": -1.06, "RPBE": -1.36, "ωB97M-V": -1.1}, "agreement": "The 4 methods with dispersion agree on the sign, and span 0.05 eV, or 5% of r²SCAN+rVV10's value. RPBE, without dispersion, has the same sign as r²SCAN+rVV10."}, {"quantity": "energy of the whole removal from the bulk crystal", "definition": "[one Ga atom's share of the bulk crystal] + 3 Hhfac → Ga(hfac)₃ + 3 HF", "eV": {"r²SCAN+rVV10": 1.33, "HSE06-D3(BJ)": 1.11, "rev-vdW-DF2": 1.02, "RPBE": 0.77, "ωB97M-V": 1.15}, "agreement": "The 4 methods with dispersion agree on the sign, and span 0.31 eV, or 23% of r²SCAN+rVV10's value. RPBE, without dispersion, has the same sign as r²SCAN+rVV10."}], "notes": ["In the search for the surface with 2 hfac on its Ga atom and 2 F fewer, the learned potential met a form 1.57 eV below its own lowest, in which a ligand was no longer bonded to the reacting atom, and which DFT didn't calculate. That form was passed over, so the state may be metastable.", "In the search for the surface with 3 hfac on its Ga atom and 3 F fewer, the learned potential met a form 2.68 eV below its own lowest, in which a ligand was no longer bonded to the reacting atom, and which DFT didn't calculate. That form was passed over, so the state may be metastable.", "The energies of leaving and removal are to the vacancy at the atom's own site. Adding the energy of healing gives them once its neighbours have moved."], "states": {"about": "All of these are r²SCAN+rVV10's, unless a key names another method. An atom's number is its place in the cell, and a bonded neighbour is any atom within about 1.3 times the sum of the covalent radii. A slab's gap and edges are those of the whole thin slab at its k-points, surface states and underside included, so they aren't the material's own. Where a molecule has no bound empty level, its LUMO is a state of its box. The dipole is the whole cell's, and is positive where its positive end is on top. Numbers differ from state to state. Positions are those of the reacting atom, its ligands and their bonded neighbours, or of the atoms around a vacancy, with the vacuum along +z.", "each": [{"state": "the starting surface", "formula": "Ga₄₈F₁₄₄", "bonded_neighbours_Å": {"Ga44": "F173 1.83, F96 1.84, F172 1.84, F171 1.85, F175 1.85"}, "bonds_that_tie_it_to_the_surface_Å": {"Ga44": [1.83, 1.84, 1.84, 1.85, 1.85]}, "bader_charges_e": {"Ga44": 2.23}, "gap_eV": {"r²SCAN+rVV10": 4.49, "HSE06-D3(BJ)": 6.03}, "band_edges_from_the_vacuum_eV": {"r²SCAN+rVV10": {"highest_filled": -10.25, "lowest_empty": -5.76}, "HSE06-D3(BJ)": {"highest_filled": -11.43, "lowest_empty": -5.4}}, "dipole_e_Å": 0.0, "positions_Å": "Ga44 1.17 7.77 14.68; F96 -0.48 7.32 15.37; F171 2.97 8.10 14.45; F172 1.01 9.45 15.44; F173 0.60 8.18 12.99; F175 1.55 5.98 14.48"}, {"state": "the surface with 2 hfac on its Ga atom and 2 F fewer", "formula": "Ga₄₈C₁₀H₂O₄F₁₅₄", "other_starts_relaxed_by_dft_lie_higher_by_eV": [0.34], "bonded_neighbours_Å": {"Ga44": "F171 1.86, F174 1.89, F170 1.90, F172 1.91, O191 1.91, O205 2.10"}, "bonds_that_tie_it_to_the_surface_Å": {"Ga44": [1.86, 1.89, 1.9, 1.91]}, "ligands'_bonds_to_metal_atoms_Å": ["hfac: O191–Ga44 1.91, O203–Ga45 1.87", "hfac: O205–Ga15 2.01, O205–Ga44 2.10, O217–Ga29 1.92"], "rise_from_its_starting_place_Å": 0.35, "bader_charges_e": {"Ga44": 2.23, "O191": -1.27, "O203": -1.24, "O205": -1.25, "O217": -1.24, "sum over the ligands": -1.35}, "gap_eV": {"r²SCAN+rVV10": 2.97, "HSE06-D3(BJ)": 3.83}, "dipole_e_Å": 0.91}, {"state": "the surface with 3 hfac on its Ga atom and 3 F fewer", "formula": "Ga₄₈C₁₅H₃O₆F₁₅₉", "other_starts_relaxed_by_dft_lie_higher_by_eV": [0.0, 0.07, 0.39, 0.47, 0.55, 0.56], "bonded_neighbours_Å": {"Ga44": "O218 1.87, O204 1.94, O202 2.11, F180 1.88, F181 1.92, F173 1.94"}, "bonds_that_tie_it_to_the_surface_Å": {"Ga44": [1.88, 1.92, 1.94]}, "ligands'_bonds_to_metal_atoms_Å": ["hfac: O190–Ga48 1.87, O202–Ga44 2.11", "hfac: O204–Ga44 1.94, O216–Ga46 1.90", "hfac: O218–Ga44 1.87, O230–Ga45 1.91"], "rise_from_its_starting_place_Å": 1.55, "bader_charges_e": {"Ga44": 2.24, "O190": -1.24, "O202": -1.21, "O204": -1.23, "O216": -1.24, "O218": -1.24, "O230": -1.23, "sum over the ligands": -2.09}, "gap_eV": {"r²SCAN+rVV10": 3.1, "HSE06-D3(BJ)": 3.96}, "band_edges_from_the_vacuum_eV": {"r²SCAN+rVV10": {"highest_filled": -7.64, "lowest_empty": -4.54}, "HSE06-D3(BJ)": {"highest_filled": -8.17, "lowest_empty": -4.2}}, "dipole_e_Å": 2.02, "positions_Å": "Ga16 -2.65 4.17 14.71; Ga44 1.82 7.72 16.23; Ga45 0.97 4.32 15.15; Ga46 5.01 7.74 15.06; Ga47 1.66 14.80 14.77; Ga48 1.46 11.08 15.01; F173 1.30 6.24 15.09; F180 3.18 8.05 14.97; F181 1.02 9.26 15.43; O190 1.15 11.74 16.73; C191 1.84 12.10 17.75; C192 1.70 13.60 18.03; F193 0.43 13.94 18.17; F194 2.20 14.32 16.95; F195 2.38 14.02 19.08; C196 2.51 11.33 18.66; C197 2.56 9.91 18.56; C198 2.72 9.19 19.92; F199 2.02 9.79 20.88; F200 4.02 9.19 20.29; F201 2.31 7.92 19.84; O202 2.49 9.25 17.52; H203 2.86 11.79 19.57; O204 2.87 6.47 17.29; C205 3.69 6.15 18.17; C206 3.25 4.91 18.98; F207 3.24 3.84 18.18; F208 2.01 5.09 19.46; F209 4.05 4.65 20.02; C210 4.90 6.76 18.54; C211 5.43 7.87 17.92; C212 6.60 8.61 18.60; F213 7.73 8.38 17.92; F214 6.79 8.21 19.87; F215 6.36 9.92 18.60; O216 5.06 8.41 16.84; H217 5.39 6.38 19.42; O218 0.49 7.61 17.53; C219 -0.45 7.19 18.23; C220 -1.11 8.28 19.11; F221 -0.63 8.14 20.37; F222 -0.79 9.50 18.69; F223 -2.43 8.16 19.16; C224 -0.93 5.89 18.40; C225 -0.47 4.77 17.73; C226 -1.32 3.51 17.89; F227 -2.27 3.55 16.87; F228 -0.63 2.40 17.75; F229 -2.01 3.47 19.02; O230 0.55 4.68 16.98; H231 -1.77 5.77 19.06"}, {"state": "Hhfac", "formula": "C₅H₂O₂F₆", "bonded_neighbours_Å": {"H1": "O14 1.01"}, "bader_charges_e": {"H1": 0.65, "O14": -1.16}}, {"state": "HF", "formula": "HF", "bonded_neighbours_Å": {"H1": "F2 0.92"}, "bader_charges_e": {"H1": 0.72, "F2": -0.72}}, {"state": "the surface without its Ga atom and 3 F", "formula": "Ga₄₇F₁₄₁", "other_starts_relaxed_by_dft_lie_higher_by_eV": [0.08, 0.1, 0.12, 0.19], "bonded_neighbours_Å": {"F170": "Ga40 1.77", "F172": "Ga44 1.72", "F95": "Ga15 1.73", "Ga47": "F180 1.72, F158 1.84, F173 1.89, F166 1.92, F76 1.93", "Ga44": "F172 1.72, F168 1.85, F169 1.89, F98 1.91, F171 1.92", "Ga45": "F179 1.72, F140 1.83, F127 1.86, F148 1.94, F167 1.97", "Ga31": "F174 1.86, F138 1.87, F141 1.90, F139 1.91, F137 1.92, F140 1.94"}, "gap_eV": {"r²SCAN+rVV10": 4.33, "HSE06-D3(BJ)": 5.87}, "dipole_e_Å": 0.64, "positions_Å": "Ga31 8.52 7.81 14.83; Ga44 1.09 4.17 14.93; Ga45 5.00 7.67 15.12; Ga47 1.45 11.27 14.92; F95 12.64 7.85 16.36; F170 0.66 8.26 12.97; F172 1.39 5.84 15.25"}, {"state": "Ga(hfac)₃", "formula": "GaC₁₅H₃O₆F₁₈", "bonded_neighbours_Å": {"Ga1": "O30 1.95, O42 1.95, O28 1.95, O2 1.96, O16 1.96, O14 1.96"}, "bader_charges_e": {"Ga1": 2.1, "O2": -1.2, "O14": -1.2, "O16": -1.2, "O28": -1.2, "O30": -1.2, "O42": -1.2}, "homo_lumo_gap_eV": {"r²SCAN+rVV10": 3.34, "HSE06-D3(BJ)": 4.19}, "positions_Å": "Ga1 11.22 10.17 10.18; O2 10.80 8.73 8.92; C3 9.72 8.08 8.89; C4 9.75 6.91 7.90; F5 10.04 7.35 6.67; F6 10.71 6.04 8.26; F7 8.59 6.25 7.85; C8 8.56 8.33 9.62; C9 8.45 9.43 10.46; C10 7.15 9.66 11.24; F11 7.40 9.61 12.55; F12 6.21 8.75 10.96; F13 6.65 10.87 10.95; O14 9.33 10.30 10.70; H15 7.71 7.67 9.50; O16 11.44 8.81 11.58; C17 11.46 9.05 12.82; C18 11.35 7.78 13.67; F19 12.34 6.94 13.37; F20 10.19 7.17 13.42; F21 11.41 8.04 14.98; C22 11.54 10.29 13.44; C23 11.65 11.47 12.70; C24 11.83 12.80 13.44; F25 12.99 13.37 13.07; F26 11.85 12.66 14.77; F27 10.84 13.64 13.12; O28 11.62 11.60 11.45; H29 11.56 10.34 14.52; O30 13.10 9.99 9.71; C31 13.67 10.58 8.75; C32 15.15 10.21 8.62; F33 15.80 10.52 9.75; F34 15.27 8.89 8.41; F35 15.75 10.84 7.60; C36 13.11 11.49 7.85; C37 11.78 11.88 7.95; C38 11.22 12.89 6.94; F39 10.20 12.34 6.27; F40 10.77 13.97 7.58; F41 12.13 13.29 6.05; O42 10.92 11.51 8.79; H43 13.73 11.91 7.07"}, {"state": "GaF₃", "formula": "GaF₃", "bonded_neighbours_Å": {"Ga1": "F4 1.72, F2 1.72, F3 1.72"}, "bader_charges_e": {"Ga1": 2.07, "F4": -0.69}}, {"state": "the surface without its Ga atom and 3 F, with its other metal atoms free to change sites", "formula": "Ga₄₇F₁₄₁", "other_starts_relaxed_by_dft_lie_higher_by_eV": [0.74, 0.94, 0.95, 1.15, 1.26], "bonded_neighbours_Å": {"F172": "Ga45 1.95, Ga44 1.96", "Ga45": "F95 1.85, F170 1.86, F169 1.90, F172 1.95, F97 1.98, F96 1.99", "F169": "Ga45 1.90, Ga47 1.97", "F170": "Ga45 1.86, Ga40 1.89", "F95": "Ga45 1.85, Ga15 1.92", "Ga15": "F174 1.71, F179 1.89, F99 1.90, F177 1.91, F95 1.92", "Ga31": "F139 1.72, F138 1.84, F137 1.90, F166 1.91, F127 2.01", "Ga16": "F102 1.85, F101 1.87, F100 1.89, F177 1.90, F99 1.91, F98 1.93"}, "gap_eV": {"r²SCAN+rVV10": 4.44, "HSE06-D3(BJ)": 5.98}, "dipole_e_Å": 0.3}]}, "notes_on_the_results": {"doubts": ["In the surface with 3 hfac on its Ga atom and 3 F fewer the ligands come within 2.7 Å of their periodic images, so its energy is that of a crowded layer."]}, "run_times": ["r²SCAN+rVV10 relaxation in our DFT code, with the learned potential PET-MAD choosing the steps, 21 runs (188 to 231 atoms): 59 to 597 s each on 16 vCPUs (AMD EPYC, AMD EPYC 9755, Intel Xeon).", "r²SCAN+rVV10 single point in our DFT code, with a search for lower electronic states, 21 runs (188 to 231 atoms): 98 to 636 s each on 16 vCPUs (AMD EPYC, AMD EPYC 9755, Intel Xeon).", "search for low forms with the learned potential PET-MAD and D3(BJ), 9 runs (188 to 231 atoms): 2,524 to 6,849 s each on 16 vCPUs (AMD EPYC, Intel Xeon).", "search for low forms with the learned potential PET-MAD and D3(BJ) (192 atoms): 2,441 s on 32 vCPUs (Intel Xeon).", "rev-vdW-DF2 single point in our DFT code, with a search for lower electronic states, 5 runs (188 to 231 atoms): 71 to 370 s each on 16 vCPUs (AMD EPYC, AMD EPYC 9755, Intel Xeon).", "RPBE single point in our DFT code, with a search for lower electronic states, 5 runs (188 to 231 atoms): 50 to 176 s each on 16 vCPUs (AMD EPYC, AMD EPYC 9755).", "HSE06-D3(BJ) single point in our DFT code, with a search for lower electronic states, 3 runs (188 to 218 atoms): 20 to 25 s each on one H200.", "ωB97M-V single point in our DFT code, with a search for lower electronic states, 2 runs (192 to 218 atoms): 58 to 73 s each on one H200.", "HSE06-D3(BJ) single point in our DFT code, with a search for lower electronic states (231 atoms): 1,031 s on 32 vCPUs (AMD EPYC 9755).", "ωB97M-V single point in our DFT code, with a search for lower electronic states (231 atoms): 4,376 s on 32 vCPUs (Intel Xeon).", "search for a molecule's low forms with the learned potential OrbMol-v2, 4 runs (2 to 43 atoms): 16 to 526 s each on 8 vCPUs (AMD EPYC).", "r²SCAN+rVV10 relaxation of a molecule in our DFT code, with the learned potential OrbMol-v2 choosing the steps, 4 runs (2 to 43 atoms): 12 to 105 s each on 16 vCPUs (AMD EPYC).", "r²SCAN+rVV10 single point of a molecule in our DFT code, with a search for lower electronic states, 2 runs (15 to 43 atoms): 29 to 116 s each on 16 vCPUs (AMD EPYC).", "rev-vdW-DF2 single point of a molecule in our DFT code, with a search for lower electronic states, 2 runs (15 to 43 atoms): 20 to 94 s each on 16 vCPUs (AMD EPYC).", "RPBE single point of a molecule in our DFT code, with a search for lower electronic states, 2 runs (15 to 43 atoms): 13 to 46 s each on 16 vCPUs (AMD EPYC).", "HSE06-D3(BJ) single point of a molecule in our DFT code, with a search for lower electronic states, 2 runs (15 to 43 atoms): 19 to 22 s each on one H200.", "ωB97M-V single point of a molecule in our DFT code, with a search for lower electronic states, 2 runs (15 to 43 atoms): 22 to 44 s each on one H200.", "r²SCAN+rVV10 single point of a molecule in our DFT code, with a search for lower electronic states, 2 runs (2 to 4 atoms): 29 to 32 s each on 8 vCPUs (AMD EPYC).", "rev-vdW-DF2 single point of a molecule in our DFT code, with a search for lower electronic states, 2 runs (2 to 4 atoms): 18 to 20 s each on 8 vCPUs (AMD EPYC).", "RPBE single point of a molecule in our DFT code, with a search for lower electronic states, 2 runs (2 to 4 atoms): 9 to 10 s each on 8 vCPUs (AMD EPYC).", "HSE06-D3(BJ) single point of a molecule in our DFT code, with a search for lower electronic states, 2 runs (2 to 4 atoms): 19 to 23 s each on 8 vCPUs (AMD EPYC).", "ωB97M-V single point of a molecule in our DFT code, with a search for lower electronic states, 2 runs (2 to 4 atoms): 61 to 66 s each on 8 vCPUs (AMD EPYC).", "ωB97M-V single point in our DFT code, with a search for lower electronic states, 2 runs (188 atoms): 59 to 64 s each on one H100.", "HSE06-D3(BJ) single point in our DFT code, with a search for lower electronic states (188 atoms): 21 s on one H100.", "r²SCAN+rVV10 single point of the bulk crystal in our DFT code, with a search for lower electronic states (8 atoms): 5 s on 16 vCPUs (AMD EPYC).", "rev-vdW-DF2 single point of the bulk crystal in our DFT code, with a search for lower electronic states (8 atoms): 5 s on 16 vCPUs (AMD EPYC).", "RPBE single point of the bulk crystal in our DFT code, with a search for lower electronic states (8 atoms): 4 s on 16 vCPUs (AMD EPYC).", "HSE06-D3(BJ) single point of the bulk crystal in our DFT code, with a search for lower electronic states (8 atoms): 56 s on 16 vCPUs (AMD EPYC).", "ωB97M-V single point of the bulk crystal in our DFT code, with a search for lower electronic states (8 atoms): 18 s on one H200."]}